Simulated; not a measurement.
{"formula": "Ba6Sr2Ag", "space_group": "P-6m2", "property": "electric field gradients and quadrupole couplings", "method": {"name": "r²SCAN", "program": "dft", "known_error": "In our tests on 74 crystals, none a known magnet or with a U, 83 quadrupole couplings lay typically 10% from the measured ones, but small ones can be far off, and in four salts with nearly degenerate d orbitals Fe's Mössbauer splittings were mostly 1.6 to 3 times too large."}, "notes": ["The gradients are for atoms at rest. Vzz is the tensor's principal value of largest size. A coupling is the size of eQVzz/h, for the isotope's tabulated quadrupole moment Q (Stone, IAEA, INDC(NDS)-0833, 2021). A site's number counts its element's sites in the structure's order.", "The gradients are those of the magnetic state, whose order, uneven filling of the orbitals or slight distortion can give a site a gradient or an asymmetry that the structure's symmetry forbids. Where it makes a site's atoms differ, the largest is given. An NQR line leaves out the hyperfine field of that order, which would split it.", "The remaining notes are on the crystal's structure and ground state.", "r²SCAN can give a metal moments that are too large, or that the real one lacks, and can choose the wrong order."], "caution": "Some of these results are doubtful; see the notes after them.", "values": {"sites": {"Ba1": {"Vzz_1e21_V_per_m2": 1.65, "asymmetry": 0.0, "Vzz_axis": "along c", "isotope": "137Ba", "quadrupole_coupling_size_MHz": 9.43, "highest_NQR_line_MHz": 4.72}, "Ba2": {"Vzz_1e21_V_per_m2": 3.84, "asymmetry": 0.0, "Vzz_axis": "along c", "isotope": "137Ba", "quadrupole_coupling_size_MHz": 21.9, "highest_NQR_line_MHz": 11.0}, "Ba3": {"Vzz_1e21_V_per_m2": 0.74, "asymmetry": 0.0, "Vzz_axis": "along c", "isotope": "137Ba", "quadrupole_coupling_size_MHz": 4.24, "highest_NQR_line_MHz": 2.12}, "Sr": {"Vzz_1e21_V_per_m2": 0.23, "asymmetry": 0.0, "isotope": "87Sr", "quadrupole_coupling_size_MHz": 1.68, "highest_NQR_line_MHz": 0.281}, "Ag": {"Vzz_1e21_V_per_m2": 0.37, "asymmetry": 0.0}}}, "structure": {"cell": {"a": 4.507, "c": 30.197}, "sites": [["Ba", "2g", 0, 0, 0.1972], ["Ba", "2g", 0, 0, 0.4329], ["Ba", "2h", "1/3", "2/3", 0.0714], ["Sr", "2h", "1/3", "2/3", 0.3143], ["Ag", "1a", 0, 0, 0]], "relaxed_in": "r²SCAN", "starting_structure": "a calculated one from the Alexandria database"}, "ground_state": {"method": "r²SCAN", "program": "dft", "energy_above_hull_meV_per_atom": 50, "magnetic_order": "antiferromagnetic", "kind_of_order_is_decided_in_this_method": false}, "notes_on_the_results": {"notes": ["At Sr and Ag, a coarser mesh of k-points may change the gradient by up to a quarter, or by 0.04 × 10²¹ V/m² where it is small.", "The remaining notes are on the crystal's structure and ground state.", "The magnetic order is undecided, since the lowest states are too close to rank with confidence."]}, "run_times": {"this_property": ["r²SCAN single point with electric field gradients, 2 runs (18 atoms, spin-polarised): 8.8 min (121 k-points) and 29 min (392 k-points) on 16 vCPUs (AMD EPYC)."]}}